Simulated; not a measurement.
{"formula": "BaMgSe2", "space_group": "Cmcm", "property": "refractive index and optical absorption", "method": {"name": "r²SCAN+rVV10 by independent particles, moved to HSE06's gap, without excitons, local fields, phonons or spin–orbit coupling", "program": "dft", "known_error": "In our tests on 54 crystals with direct gaps over 1.2 eV, it missed the refractive index measured below the gap by 3% on average, while Abbe numbers were about a quarter too high, and absorption near the edge was often only half the measured."}, "notes": ["The onsets share the error of HSE06's gap. In our tests on 150 semiconductors to which it gave 1 to 4 eV, HSE06 missed the measured gap by 0.3 eV on average, and was up to about 1 eV too narrow in ionic ones.", "Coordinates of k are in the reciprocal axes of the conventional cell.", "The remaining notes are on the crystal's structure and ground state.", "The gap in r²SCAN+rVV10 is typically 20 to 30% too narrow, by our tests."], "values": {"refractive_index_at_long_wavelengths": 2.21, "electronic_permittivity": 4.88, "refractive_index_at_589_nm": 2.31, "refractive_index_at_589_nm_by_polarisation": {"along a": 2.33, "along b": 2.32, "along c": 2.29}, "birefringence_at_long_wavelengths": 0.042, "birefringence_at_589_nm": 0.04, "abbe_number": 16, "onset_of_direct_absorption_at_1_per_μm_eV": 3.65, "onset_above_band_gap_eV": 0.88, "onset_of_direct_absorption_at_10_per_μm_eV": 4.31, "direct_absorption_at_589_nm_per_μm": 0, "efficiency_of_an_ideal_solar_cell_0.5_μm_thick_by_direct_absorption_percent": 1.1}, "structure": {"cell": {"a": 4.306, "b": 14.663, "c": 7.44}, "sites": [["Ba", "4c", 0, 0.3818, 0.25], ["Mg", "4c", 0, 0.1177, 0.25], ["Se", "4a", 0, 0, 0], ["Se", "4c", 0, 0.7117, 0.25]], "relaxed_in": "r²SCAN+rVV10", "starting_structure": "a calculated one, made by putting other elements into a structure from the Materials Project or the Crystallography Open Database and relaxing it with the learned potential PET-OMat"}, "ground_state": {"method": "r²SCAN+rVV10", "program": "dft", "energy_above_hull_meV_per_atom": 28, "magnetic_order": "none"}, "notes_on_the_results": {"notes": ["Every transition is moved up by 0.48 eV, which makes the least direct gap 2.97 eV, as in HSE06. The band gap in HSE06 is 2.77 eV, and without phonons nothing is absorbed between the two.", "The transition across r²SCAN+rVV10's least direct gap, at the zone-boundary point k = (0, 1, 0), is weak: its Kane energy 2|p|²/m is 0.05 eV, as a mean over polarisations (0.00 along a, 0.00 along b and 0.15 along c). The first transition at that point whose mean Kane energy is 1 eV or more lies 0.99 eV higher.", "Direct absorption that is under 1 per μm, but can still matter in a thick piece, begins at the least direct gap of 2.97 eV.", "Some polarisation reaches 1 per μm at 3.42 eV, and at 3.95 eV all of them do, a spread of 0.53 eV. By axis, it is first reached at 3.77 eV along a, 3.95 eV along b and 3.42 eV along c.", "Up to 10 eV, the mean ε₂, smoothed, has a peak of 9.7 at 6.3 eV.", "Sunlight (AM1.5G) offers 3.3 mA/cm² above the band gap of 2.77 eV, of which a film 500 nm thick on a mirror, with no reflection at its front, absorbs 0.5 by direct transitions. With only the radiative loss of a perfect absorber with that gap, a film's efficiency would be 1.1%."]}, "run_times": {"this_property": ["HSE06 single point (8 atoms, 48 k-points): 10 s on 16 vCPUs (AMD EPYC).", "r²SCAN+rVV10 single point with independent-particle optics, 2 runs (8 atoms, 80 k-points): 31 s (1 k-point for the optics, 26 empty bands) and 3.9 min (52 empty bands) on 4 vCPUs (AMD EPYC).", "Together these used 20 vCPU-minutes."]}}